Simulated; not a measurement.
{"series": "Core levels after adsorption of the compounds MCl5 on bare Rh(111)", "what_changes": "the central atom M", "about": "These values are gathered from the members' own records, and the series may have further members that aren't given here. A pair of members is compared in the methods that have both. The methods disagree on it if two put it in opposite orders, each by more than any stated margin, and it's otherwise too close to tell if one is within that margin. Signs are counted likewise. A percentage is null where the mean size is within the margin. Agreement between methods doesn't show that they're right.", "quantities": [{"quantity": "shift of the named atom's line from the free molecule's, in eV", "methods_and_checks": ["Plane-wave PAW DFT in VASP 6.6.1, as the difference of total energies with and without a core hole, corrected on a surface for the hole's periodic images. Each functional takes the same structure, which r²SCAN+rVV10 in our DFT code relaxed, mostly from a learned potential's proposal. Each element's binding energies are tied to one measured line, so the functionals' agreement on their size shows little, and it's their changes between members that test them. The runs have a frozen core, and on our test molecules r²SCAN's 2p shifts of Al, Si, P and S were on average 6 to 7% larger than all-electron PySCF's, by up to 0.6 eV, and some metals' were off by as large a share or more. A small shift whose initial- and final-state parts nearly cancel can be off by a larger one. A member with unlike atoms of an element gives the sort that its note names. Unless the quantity names an element, that atom can be of another element from one member to the next, as the one that binds comes first. Outside metals each face has its own zero, its vacuum level, so a change of binding energy between faces includes that of their potentials, and spectra wouldn't show it as it stands. Members can differ in their site and coverage, and their own records have the known errors."], "members": [{"member": "NbCl5", "note": "3d5/2 of Nb in NbCl5, bonded to 5 Cl, and to 3 Rh of the surface; counted from free NbCl5's Nb bonded to 5 Cl; its sort is unchecked against measurements", "r²SCAN": -4.95, "RPBE": -4.78, "PBEsol": -4.45}, {"member": "TaCl5", "note": "4f7/2 of Ta in TaCl5, bonded to 5 Cl, and to 3 Rh of the surface; counted from free TaCl5's Ta bonded to 5 Cl; its sort is unchecked against measurements", "r²SCAN": -4.36, "RPBE": -4.22, "PBEsol": -3.92}], "agreement": {"margin": 0.1, "all methods": {"on_each_member's_sign": {"agree": 2, "disagree": 0}, "on_each_pair's_order": {"agree": 1, "disagree": 0}}, "RPBE against r²SCAN": {"on_each_member's_sign": {"agree": 2, "disagree": 0}, "on_each_pair's_order": {"agree": 1, "disagree": 0}, "mean_difference": 0.155, "mean_absolute_difference_as_percent_of_the_mean_size": 3.3, "mean_absolute_difference_in_changes_between_members_as_percent_of_their_mean_size": 5.1}, "PBEsol against r²SCAN": {"on_each_member's_sign": {"agree": 2, "disagree": 0}, "on_each_pair's_order": {"agree": 1, "disagree": 0}, "mean_difference": 0.47, "mean_absolute_difference_as_percent_of_the_mean_size": 10.1, "mean_absolute_difference_in_changes_between_members_as_percent_of_their_mean_size": 10.2}}}, {"quantity": "Cl 2p3/2 binding energy from the Fermi level, in eV", "methods_and_checks": ["Plane-wave PAW DFT in VASP 6.6.1, as the difference of total energies with and without a core hole, corrected on a surface for the hole's periodic images. Each functional takes the same structure, which r²SCAN+rVV10 in our DFT code relaxed, mostly from a learned potential's proposal. Each element's binding energies are tied to one measured line, so the functionals' agreement on their size shows little, and it's their changes between members that test them. The runs have a frozen core, and on our test molecules r²SCAN's 2p shifts of Al, Si, P and S were on average 6 to 7% larger than all-electron PySCF's, by up to 0.6 eV, and some metals' were off by as large a share or more. A small shift whose initial- and final-state parts nearly cancel can be off by a larger one. A member with unlike atoms of an element gives the sort that its note names. Unless the quantity names an element, that atom can be of another element from one member to the next, as the one that binds comes first. Outside metals each face has its own zero, its vacuum level, so a change of binding energy between faces includes that of their potentials, and spectra wouldn't show it as it stands. Members can differ in their site and coverage, and their own records have the known errors."], "members": [{"member": "NbCl5", "note": "2p3/2 of Cl in NbCl5, bonded to Nb, and to 2 Rh of the surface; its sort is unchecked against measurements", "r²SCAN": 198.6, "RPBE": 198.66, "PBEsol": 198.71}, {"member": "MoCl5", "note": "2p3/2 of Cl in MoCl5, bonded to Mo, and to 2 Rh of the surface; its own record has a doubt; its sort is unchecked against measurements", "r²SCAN": 198.59, "RPBE": 198.66, "PBEsol": 198.73}, {"member": "TaCl5", "note": "2p3/2 of Cl in TaCl5, bonded to Ta, and to 2 Rh of the surface; its sort is unchecked against measurements", "r²SCAN": 198.71, "RPBE": 198.76, "PBEsol": 198.8}], "agreement": {"margin": 0.1, "all methods": {"on_each_member's_sign": {"agree": 3, "disagree": 0}, "on_each_pair's_order": {"agree": 0, "disagree": 0, "too_close_to_tell": 3}}, "RPBE against r²SCAN": {"on_each_member's_sign": {"agree": 3, "disagree": 0}, "on_each_pair's_order": {"agree": 0, "disagree": 0, "too_close_to_tell": 3}, "mean_difference": 0.06, "mean_absolute_difference_as_percent_of_the_mean_size": 0.0, "mean_absolute_difference_in_changes_between_members_as_percent_of_their_mean_size": null}, "PBEsol against r²SCAN": {"on_each_member's_sign": {"agree": 3, "disagree": 0}, "on_each_pair's_order": {"agree": 0, "disagree": 0, "too_close_to_tell": 3}, "mean_difference": 0.113, "mean_absolute_difference_as_percent_of_the_mean_size": 0.1, "mean_absolute_difference_in_changes_between_members_as_percent_of_their_mean_size": null}}}, {"quantity": "shift from the substrate's own line, of a surface atom that the species has changed, in eV", "methods_and_checks": ["Plane-wave PAW DFT in VASP 6.6.1, as the difference of total energies with and without a core hole, corrected on a surface for the hole's periodic images. Each functional takes the same structure, which r²SCAN+rVV10 in our DFT code relaxed, mostly from a learned potential's proposal. Each element's binding energies are tied to one measured line, so the functionals' agreement on their size shows little, and it's their changes between members that test them. The runs have a frozen core, and on our test molecules r²SCAN's 2p shifts of Al, Si, P and S were on average 6 to 7% larger than all-electron PySCF's, by up to 0.6 eV, and some metals' were off by as large a share or more. A small shift whose initial- and final-state parts nearly cancel can be off by a larger one. A member with unlike atoms of an element gives the sort that its note names. Unless the quantity names an element, that atom can be of another element from one member to the next, as the one that binds comes first. Outside metals each face has its own zero, its vacuum level, so a change of binding energy between faces includes that of their potentials, and spectra wouldn't show it as it stands. Members can differ in their site and coverage, and their own records have the known errors."], "members": [{"member": "NbCl5", "note": "3d5/2 of surface Rh bonded to 9 Rh, and to Cl and Nb of the species; its sort is unchecked against measurements", "r²SCAN": -0.19, "RPBE": -0.2, "PBEsol": -0.21}, {"member": "MoCl5", "note": "3d5/2 of surface Rh bonded to 9 Rh, and to Cl and Mo of the species; its own record has a doubt; its sort is unchecked against measurements", "r²SCAN": -0.16, "RPBE": -0.17, "PBEsol": -0.16}, {"member": "TaCl5", "note": "3d5/2 of surface Rh bonded to 9 Rh, and to Cl and Ta of the species; its sort is unchecked against measurements", "r²SCAN": -0.19, "RPBE": -0.21, "PBEsol": -0.21}], "agreement": {"margin": 0.1, "all methods": {"on_each_member's_sign": {"agree": 3, "disagree": 0}, "on_each_pair's_order": {"agree": 0, "disagree": 0, "too_close_to_tell": 3}}, "RPBE against r²SCAN": {"on_each_member's_sign": {"agree": 3, "disagree": 0}, "on_each_pair's_order": {"agree": 0, "disagree": 0, "too_close_to_tell": 3}, "mean_difference": -0.0133, "mean_absolute_difference_as_percent_of_the_mean_size": 7.4, "mean_absolute_difference_in_changes_between_members_as_percent_of_their_mean_size": null}, "PBEsol against r²SCAN": {"on_each_member's_sign": {"agree": 3, "disagree": 0}, "on_each_pair's_order": {"agree": 0, "disagree": 0, "too_close_to_tell": 3}, "mean_difference": -0.0133, "mean_absolute_difference_as_percent_of_the_mean_size": 7.4, "mean_absolute_difference_in_changes_between_members_as_percent_of_their_mean_size": null}}}]}